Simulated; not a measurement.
{"formula": "RbCd(CO3)F", "space_group": "P-6m2", "property": "surface energy and band edges", "of": {"face": "(0 0 0 1)", "termination": "half a plane of RbF, with CdCO3 at 2.28 Å beneath it as cut"}, "method": {"name": "r²SCAN on a slab, with HSE06 for the band edges that are marked so", "program": "dft", "known_error": "In our tests on ten faces, ionisation energies were on average 0.4 eV off in HSE06 and 0.8 in r²SCAN, and up to 1.1 and 1.7 too low (MgO), and seven faces' affinities 0.3 and 0.4 eV off on average, and up to 0.9 and 1.2; the surface energy is untested."}, "notes": ["The band edges are the crystal's own, and leave out the face's states in the gap.", "The cut leaves half of one plane on each side, and a face that ends in a whole plane can have very different values.", "The cut breaks 13.4 Rb–O (2.82 Å), 4.5 Cd–F (2.28 Å) and 4.5 Rb–F (2.94 Å) bonds per nm², for the two new faces together.", "The slab is bare and stoichiometric. A learned potential (PET-OMat) chose its cut and starting positions, from which r²SCAN relaxed it, with its middle held. A reconstruction may have been missed.", "The remaining notes are on the crystal's structure and ground state.", "The gap of an oxide of Zn, Cd, In or tetravalent Sn in r²SCAN is often half the real one."], "caution": "Some of these results are doubtful; see the notes after them.", "structure": {"cell": {"a": 5.086, "c": 4.561}, "sites": [["Rb", "1a", 0, 0, 0], ["Cd", "1d", "1/3", "2/3", 0.5], ["C", "1f", "2/3", "1/3", 0.5], ["O", "3k", 0.8122, 0.1878, 0.5], ["F", "1c", "1/3", "2/3", 0]], "relaxed_in": "r²SCAN", "starting_structure": "a calculated one from the Materials Cloud three-dimensional crystals database, as copied in the data set Massive Atomic Diversity", "slab": {"atoms": 70, "thickness_A": 22.8, "surface_cell": {"a": 5.09, "b": 8.81, "gamma": 90.0}}}, "values": {"surface_energy_J_per_m2": null, "ionisation_energy_eV": 4.94, "electron_affinity_eV": 2.51, "ionisation_energy_hse06_eV": 5.79, "electron_affinity_hse06_eV": 2.2, "gap_at_face_eV": 2.16, "filled_surface_states_above_valence_top_eV": 0.27, "tensile_surface_stress_averaged_over_directions_N_per_m": 0.3, "outer_atoms_move_out_from_slab_middle_A": {"Rb": 0.02, "F": -0.18}}, "ground_state": {"method": "r²SCAN", "program": "dft", "energy_above_hull_meV_per_atom": 43, "magnetic_order": "none"}, "notes_on_the_results": {"notes": ["Relaxed in a learned potential, the crystal would itself distort in this face's cell. That may have lowered the surface energy by up to 0.42 J/m², so it isn't given as a value. The slab's free planes may have distorted too, so its other values are less sure.", "Another cut of this face, which the learned potential puts about as low or lower, wasn't calculated to the end or failed a check.", "The remaining notes are on the crystal's structure and ground state.", "The crystal lies 43 meV per atom above another structure of this formula, a measured one (COD 4003214) in space group P-6c2."]}, "run_times": {"this_property": ["The learned potential PET-OMat, first guess at the structure, which DFT may not use (7 atoms): 8 s on 4 vCPUs (AMD EPYC).", "The learned potential PET-OMat, screening and relaxations of candidate slabs, 3 runs (at most 128 atoms): from 1.9 min (1 face) to 13 min (12 faces) on 16 vCPUs (AMD EPYC), summing to 18 min.", "r²SCAN relaxation in a fixed cell, 7 runs (cell with vacuum): from 23 s (35 atoms, 16 k-points, 4 steps) to 96 s (70 atoms, 8 k-points, 9 steps) on 16 vCPUs, summing to 4.8 min.", "r²SCAN relaxation in a fixed cell (21 atoms, 16 k-points, cell with vacuum, 5 steps): 25 s on 4 vCPUs (Intel Xeon).", "r²SCAN single point, 13 runs: from 5 s (7 atoms, 96 k-points) to 65 s (42 atoms, 12 k-points, cell with vacuum) on 4 vCPUs (Intel Xeon), summing to 5.8 min.", "r²SCAN single point, 4 runs (cell with vacuum): from 23 s (42 atoms, 20 k-points) to 45 s (70 atoms, 12 k-points) on 16 vCPUs (Intel Xeon), summing to 2.2 min.", "r²SCAN single point with band energies, 4 runs (cell with vacuum): from 20 s (42 atoms, 20 k-points, bands at 28 k-points) to 2.0 min (70 atoms, 12 k-points, bands at 22 k-points) on 16 vCPUs, summing to 4.0 min.", "r²SCAN single point with band energies, 2 runs (7 atoms, bands at 1 k-point): 5 s (5×5×5 k-mesh) and 5 s (80 k-points) on 4 vCPUs (Intel Xeon).", "HSE06 single point with band energies (7 atoms, 5×5×5 k-mesh, bands at 1 k-point): 7 s on 16 vCPUs (AMD EPYC).", "HSE06 single point, 3 runs (cell with vacuum): from 13 s (21 atoms, 9 k-points) to 92 s (42 atoms, 6 k-points) on 16 vCPUs, summing to 2.0 min.", "Together these used 8.8 vCPU-hours.", "These runs were for 4 cuts of its faces together."]}}